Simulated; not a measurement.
{"material": "amorphous B₅₇Si₄₃ oxide", "family": "silicate glasses and oxynitrides", "design": {"base": "B", "second": "Si", "second_percent": 43, "third": null, "third_percent": 0, "fourth": null, "fourth_percent": 0, "nitrogen": 0}, "nominal_atomic_percent": {"B": 20.99, "O": 63.17, "Si": 15.84}, "method": "The learned potential PET-MAD-S 1.6 cooled 6 melts of about 101 atoms (starting temperature 3800 to 4500 K) at 110 to 120 K/ps, with its pressure corrected to DFT's, to 45% of their starting temperature, and then to 300 K in a few ps. r²SCAN+rVV10 then relaxed each glass's atoms and volume at 0 K. Springs kept the hot anions from pairing. So fast a quench leaves more disorder than a real glass has, and the composition may really crystallise or unmix. VASP then calculated the cells in r²SCAN+rVV10 at one k-point, without spin. A learned potential proposes how the ions follow a strain or a field, and directions in which it slides are pinned. That can leave one cell's modulus a fifth too high. The moduli are Voigt's averages, an upper bound. Neighbours are counted within 1.32 times the cation's usual distance to its three nearest anions, and their means are over the cations. The mean bond length averages each kind of bond's median. The formation energy is from the elements' crystals and molecules, with no correction. The electrons' responses are plain r²SCAN's. The spectrum is of independent electrons on a finer mesh, with the empty bands raised by HSE06's shift. Tauc's line is fitted where α is 30,000 to 200,000 per cm, and no gap is given where it ends well below the cells' lowest transitions. The index is at 633 nm, from ε∞ in a finite field, with that spectrum's dispersion.", "check_against_measurements": {"summary": "Against measurements on dense films and bulk glasses of oxides and oxynitrides, this method's mean error, and its root-mean-square error in a change, were: density 1% low and 5% (45 cases); Young's modulus 18% low and 21% (29 cases); index 1% high and 3% (34 cases); dielectric constant κ 3% low and 37% (76 cases); Tauc gap 13% low and 23% (31 cases, and 1 with no value). Over amorphous materials of all sorts, they were 1% high and 2% for 50 bond lengths, and 1% high and 13% for 53 coordination numbers. No formation energy or thermal conductivity was compared.", "properties": {"density": {"bar": "met", "least_change_taken_as_resolved": "12%"}, "Young's modulus": {"bar": "missed, with an error in a change of 21% (23% among films), against a bar of 11% and 64% for predicting no change", "least_change_taken_as_resolved": "26%"}, "refractive index": {"bar": "missed, with an error in a change of 4.1% among films, against a bar of 3.5% and 19% for predicting no change", "least_change_taken_as_resolved": "7%"}, "dielectric constant κ": {"bar": "missed, with an error in a change of 37% (45% among films), against a bar of 15% and 90% for predicting no change", "least_change_taken_as_resolved": "57%"}, "Tauc gap": {"bar": "missed, with an error in a change of 23%, against a bar of 9% and 39% for predicting no change", "least_change_taken_as_resolved": "26%"}, "mean bond length": {"bar": "missed, with an error in a change of 2.7% among films, against a bar of 2% and 22% for predicting no change", "least_change_taken_as_resolved": "4%"}, "mean coordination number": {"bar": "missed, with an error in a change of 13% (15% among films), against a bar of 10% and 69% for predicting no change", "least_change_taken_as_resolved": "17%"}}}, "density_g_per_cm3": {"mean": 2.021, "standard_error": 0.026, "cells": 6}, "youngs_modulus_gpa": {"mean": 37.503, "standard_error": 2.873, "cells": 5}, "refractive_index": {"mean": 1.456, "standard_error": 0.007, "cells": 4}, "static_dielectric_constant": {"mean": 3.545, "standard_error": 0.072, "cells": 4}, "tauc_gap_ev": {"mean": 8.167, "standard_error": 0.092, "cells": 4}, "mean_coordination": {"mean": 3.42, "standard_error": 0.006, "cells": 6}, "mean_bond_length_angstrom": {"mean": 1.493, "standard_error": 0.002, "cells": 6}, "formation_energy_ev_per_atom": {"mean": -2.72, "standard_error": 0.004, "cells": 6}, "neighbours": {"B": {"O": {"number": 2.984, "median_distance_angstrom": 1.367}}, "O": {"B": {"number": 0.995, "median_distance_angstrom": 1.367}, "Si": {"number": 1.0, "median_distance_angstrom": 1.618}}, "Si": {"O": {"number": 4.0, "median_distance_angstrom": 1.618}}}, "spectrum": {"note": "Near and below the gap it includes the defect states that so fast a quench leaves.", "photon_energy_ev": [7.2, 7.7, 8.2, 8.7, 9.2, 9.7, 10.2, 10.7, 11.2], "epsilon_2": [0.0, 0.002, 0.018, 0.187, 0.612, 1.137, 1.563, 1.683, 1.7]}, "notes_on_the_results": {"remarks": ["Cell 5 gave no elastic constants. They came out unstable, which this method's noise can cause.", "HSE06's highest filled and lowest empty levels at Γ, which may be a defect's, lie 7.58, 7.47, 7.40, 7.51 eV apart in the cells. It puts the six levels on each side of the gap 1.14 eV further apart, on average, than r²SCAN does.", "Tauc's line is fitted to the cells' mean r²SCAN spectrum of independent electrons, raised by that much, where α is 30,000 to 200,000 cm⁻¹. α first reaches 10,000 cm⁻¹ at 8.40 eV and 100,000 cm⁻¹ at 9.05 eV.", "The cells' own indices are 1.474, 1.448, 1.461, 1.442, and those cells' mean density is 2.001 g/cm³."]}, "run_times": ["melt and quench on the learned potential PET-MAD-S 1.6, 6 runs (98 to 103 atoms): 3,019 to 7,441 s each on 4 vCPUs (AMD EPYC, Intel Xeon).", "r²SCAN+rVV10 relaxation in VASP, 6 runs (98 to 103 atoms): 273 to 1,278 s each on 16 vCPUs (AMD EPYC, Intel Xeon).", "r²SCAN response to a field in VASP, 4 runs (98 to 103 atoms): 840 to 1,864 s each on 16 vCPUs (AMD EPYC, Intel Xeon).", "r²SCAN response to a field in VASP (again, by damped steps, as the Born charges had missed their sum rule), 3 runs (98 to 103 atoms): 947 to 5,569 s each on 16 vCPUs (AMD EPYC, Intel Xeon).", "r²SCAN+rVV10 force constants in VASP, 4 runs (98 to 103 atoms): 379 to 1,531 s each on 16 vCPUs (AMD EPYC, Intel Xeon).", "r²SCAN+rVV10 elastic constants in VASP, 5 runs (98 to 103 atoms): 653 to 1,144 s each on 16 vCPUs (AMD EPYC, Intel Xeon).", "HSE06 levels in VASP, 4 runs (98 to 103 atoms): 123 to 183 s each on 16 vCPUs (AMD EPYC, Intel Xeon).", "r²SCAN optical spectrum in VASP, 4 runs (98 to 103 atoms): 406 to 687 s each on 16 vCPUs (AMD EPYC, Intel Xeon).", "r²SCAN+rVV10 elastic constants in VASP, with no result: 705 s on 16 vCPUs (AMD EPYC)."]}